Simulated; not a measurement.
{"formula": "La5RuSn2", "space_group": "Pbam", "property": "relaxed structure and formation energy", "method": {"name": "r²SCAN", "program": "dft", "known_error": "On alloys and other crystals with few anions or none in our tests, it missed measured formation enthalpies by 0.05 eV per atom and volumes by 1.5% on average. Its competing phases and elements may have used any of our builds. Put on one zero, their energies agreed within 0.13 meV per atom in nine of ten, but about one magnetic run in fifty ended in another state."}, "notes": ["A learned potential took the relaxation's first steps, and DFT finished it. No distortion of lower symmetry was looked for, except any that an order of spins or orbitals brings, so the crystal may be unstable against one.", "The values with spin–orbit coupling rest on a further run, with no atom moved. All the others leave it out.", "The hull is built from a list of measured and predicted phases of these elements, in the same method. Most of those were relaxed by a learned potential and then loosely by DFT, which in a few left the potential's cell as it was.", "In our tests the cohesive energies of 22 transition metals missed by 0.4 eV per atom on average, and a compound carries its elements' errors in proportion.", "The states at the Fermi level are averaged over about 0.1 eV.", "A label such as La1 counts that element's sites, in the structure's order.", "The formation energy is relative to double hcp La, hcp Ru and grey Sn.", "Our list of phases has no other structure of this formula, so none was compared.", "r²SCAN puts grey tin, the reference for Sn, about 0.1 eV per atom too far below white tin, the metal (against the real difference in Mehl et al., arXiv:2010.07168). So a metal's formation energy can be about 0.1 eV too high for each Sn atom, as our fit to measured intermetallics also finds, with a wide scatter. That changes its energy above the hull only where elemental Sn is a competing phase."], "values": {"formation_energy_eV_per_atom": -0.713, "energy_above_hull_meV_per_atom": 0, "cohesive_energy_eV_per_atom": 4.77, "band_gap_eV": 0.0, "states_at_fermi_level_per_eV_per_atom": 0.86, "unenhanced_sommerfeld_coefficient_mJ_per_K2_per_mol_of_atoms": 2.03, "density_g_per_cm3": 6.71, "volume_Å3_per_atom": 31.94, "magnetic_order": "none", "formation_energy_with_spin_orbit_eV_per_atom": -0.714, "band_gap_with_spin_orbit_eV": 0.0, "states_at_fermi_level_with_spin_orbit_per_eV_per_atom": 0.87, "dimensions_of_bonding": 3, "is_polar": false, "nearest_neighbours_Å": {"La–Ru": 2.69, "La–Sn": 3.31}, "neighbours": {"La1": "4 Sn at 3.31 Å and 8 La (4 at 3.63, 2 at 3.99 and 2 at 4.00 Å)", "La2": "1 Ru at 2.69 Å, 4 Sn (2 at 3.43 and 2 at 3.44 Å) and 4 La (2 at 3.94, 1 at 3.99 and 1 at 4.00 Å)", "La3": "2 Ru at 3.02 Å (106° apart), 3 Sn (1 at 3.44, 1 at 3.53 and 1 at 3.54 Å) and 5 La (3 at 3.63 and 2 at 3.94 Å)", "Ru": "6 La (2 at 2.69 and 4 at 3.02 Å, the nearest two 180° apart) [octahedron, uneven bonds, angles 74 to 106°]", "Sn": "9 La at 3.31 to 3.54 Å"}, "lowest_mixture_of_other_formulas": [{"formula": "La3RuSn", "space_group": "Pnma", "share_of_atoms": 0.547, "formation_energy_eV_per_atom": -0.632, "structure_is_by_analogy": true}, {"formula": "La5Sn3", "space_group": "P6_3/mcm", "share_of_atoms": 0.375, "formation_energy_eV_per_atom": -0.832, "structure_is_from": "the Materials Project"}, {"formula": "La4Ru", "space_group": "I4_1/amd", "share_of_atoms": 0.078, "formation_energy_eV_per_atom": -0.244, "structure_is_from": "Alexandria"}], "energy_above_that_mixture_meV_per_atom": -36}, "structure": {"cell": {"a": 8.375, "b": 12.643, "c": 4.826}, "sites": [["La", "2a", 0, 0, 0], ["La", "4g", 0.1253, 0.3042, 0], ["La", "4h", 0.1921, 0.5664, 0.5], ["Ru", "2c", 0, 0.5, 0], ["Sn", "4h", 0.0845, 0.8294, 0.5]], "relaxed_in": "r²SCAN", "before_relaxation": {"source": "a calculated one from the Alexandria database", "space_group": "Pbam", "cell": {"a": 8.319, "b": 12.654, "c": 4.816}, "sites": [["La", "2a", 0, 0, 0], ["La", "4g", 0.1282, 0.3014, 0], ["La", "4h", 0.1909, 0.566, 0.5], ["Ru", "2c", 0, 0.5, 0], ["Sn", "4h", 0.0834, 0.8294, 0.5]]}}, "notes_on_the_results": {"notes": ["The relaxed crystal is itself among the listed phases, one from Alexandria.", "No lower state came from starting with parallel or opposed spins. The first, coarse run had moments, which died in the relaxation."]}, "run_times": {"relaxation_and_ground_state": ["The learned potential PET-MAD, first guess at the structure, which DFT may not use (16 atoms): 16 s on 4 vCPUs (AMD EPYC).", "r²SCAN single point, 2 runs (16 atoms): 18 s (60 k-points, light settings) and 50 s (24 k-points, spin-polarised) on 4 vCPUs (AMD EPYC).", "r²SCAN single point, 12 runs (16 atoms): from 15 s to 31 s (both of those: 60 k-points, spin-polarised, light settings) on 16 vCPUs (AMD EPYC), summing to 4.6 min.", "r²SCAN relaxation, 2 runs (16 atoms, 96 k-points, spin-polarised, 6 steps): 1.7 to 2.0 min each on 16 vCPUs (AMD EPYC).", "r²SCAN single point with band energies (16 atoms, 96 k-points, bands at 108 k-points): 35 s on 16 vCPUs (AMD EPYC).", "r²SCAN single point with density of states (16 atoms, 54 k-points, 432-point k-mesh for the density of states): 32 s on 16 vCPUs (AMD EPYC).", "r²SCAN+SOC single point with density of states (16 atoms, 54 k-points, 432-point k-mesh for the density of states): 2.1 min on 16 vCPUs (AMD EPYC).", "Together these used 3.2 vCPU-hours."]}}